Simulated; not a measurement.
{"formula": "Ca3TaNb3N8", "space_group": "R-3m", "property": "electric field gradients and quadrupole couplings", "method": {"name": "r²SCAN", "program": "dft", "known_error": "In our tests on 74 crystals, 83 quadrupole couplings of various elements lay typically 10% from the measured ones, and within 25% four times in five, though small ones can be far off."}, "notes": ["The gradients are for atoms at rest. Vzz is the tensor's principal value of largest size. A coupling is the size of eQVzz/h, for the isotope's tabulated quadrupole moment Q (Stone, IAEA, INDC(NDS)-0833, 2021). A site's number counts its element's sites in the structure's order.", "Spin–orbit coupling is left out, which can move the gradients at and beside Ta. In our tests it moved some heavy elements' by next to nothing, and Bi's in Bi₂Se₃ by over half."], "caution": "Some of these results are doubtful; see the notes after them.", "values": {"sites": {"Ca": {"Vzz_1e21_V_per_m2": -3.24, "asymmetry": 0.03, "isotope": "43Ca", "quadrupole_coupling_size_MHz": 3.2, "highest_NQR_line_MHz": 0.686}, "Ta": {"Vzz_1e21_V_per_m2": -1.08, "asymmetry": 0.0, "isotope": "181Ta", "quadrupole_coupling_size_MHz": 82.5, "highest_NQR_line_MHz": 17.7}, "Nb": {"Vzz_1e21_V_per_m2": 1.43, "asymmetry": 0.04, "Vzz_axis": "at 69° to its shortest bond (to N)", "isotope": "93Nb", "quadrupole_coupling_size_MHz": 11.1, "highest_NQR_line_MHz": 1.85}, "N1": {"Vzz_1e21_V_per_m2": -0.36, "asymmetry": 0.0, "isotope": "14N", "quadrupole_coupling_size_MHz": 0.178, "highest_NQR_line_MHz": 0.134}, "N2": {"Vzz_1e21_V_per_m2": -0.58, "asymmetry": 0.08, "isotope": "14N", "quadrupole_coupling_size_MHz": 0.288, "highest_NQR_line_MHz": 0.222}}}, "structure": {"cell": {"a": 6.26, "c": 16.848}, "sites": [["Ca", "9d", 0.5, 0, 0.5], ["Ta", "3a", 0, 0, 0], ["Nb", "9e", 0.5, 0, 0], ["N", "6c", 0, 0, 0.2609], ["N", "18h", 0.1636, 0.8364, 0.0669]], "relaxed_in": "r²SCAN", "starting_structure": "a calculated one from the Alexandria database"}, "ground_state": {"method": "r²SCAN", "program": "dft", "energy_above_hull_meV_per_atom": 37, "magnetic_order": "none"}, "notes_on_the_results": {"notes": ["Among the atoms of Nb, Vzz lies along 3 different directions.", "By Löwdin's projections, Nb's d orbitals hold 3.51 electrons, and dxy + dx²−y² − (dxz + dyz)/2 − dz² is −0.04, with z along the axis of Vzz. These counts move charge from anions to cations, so they compare only between sites with like neighbours, and to about 0.03 electron. A positive imbalance makes Vzz more positive, but uneven p orbitals, which aren't counted, often outweigh it.", "At Ca, Ta, N1 and N2, a coarser mesh of k-points may change the gradient by up to a quarter, or by 0.04 × 10²¹ V/m² where it is small."]}, "run_times": {"this_property": ["r²SCAN single point with electric field gradients (15 atoms, 1,024 k-points): 10 s on 16 vCPUs (AMD EPYC).", "r²SCAN single point with electric field gradients (15 atoms, 448 k-points): 17 s on 4 vCPUs (AMD EPYC).", "r²SCAN single point (15 atoms, 448 k-points): 31 s on 4 vCPUs (AMD EPYC).", "Together these used 5.9 vCPU-minutes."]}}